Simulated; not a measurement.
{"material": "GaN with Lu on 16.7% of the cation sites, as a (0001) film at +2% biaxial strain", "series": ["GaN with 8 X on cation sites, in a cell of 48 formula units, as a film at +2% strain: the element X changes", "GaN with n Lu on cation sites, in a cell of 48 formula units, as a film at +2% strain: the number n changes", "GaN with 8 Lu on cation sites, in a cell of 48 formula units, as a film: the strain changes"], "method": "Plane-wave PAW DFT in our DFT code, with static nuclei, in a neutral periodic cell of 48 formula units, Ga40Lu8N48. Structures were searched with the learned potential PET-MAD, which also proposed the steps, and relaxed on r²SCAN+rVV10's forces at the k-point (¼, ¼, ¼). Values in r²SCAN, PBEsol and LDA are each relaxed again in that functional, on its own lattice, and HSE06's are single points on the r²SCAN+rVV10 structures. Energies, gaps and charges are taken on four k-points that include Γ, after a search for lower electronic states, which also tries spin in the main method, and in the others if the gap is narrow. A gap is between the last filled and the first empty level there, a defect's included. The smooth cutoff is centred at 570 eV, or 510 eV in HSE06. The film is a bulk cell with no surfaces, whose plane is held at this strain from the same composition's stress-free wurtzite phase (positive is tensile). Its height is free. The cations are in one fixed quasi-random arrangement. Coordinations are Hoppe's effective ones, with their weighted bond lengths. The layered structure is the wurtzite's own cell, relaxed with each column's mean buckling held at zero, so it needn't be a minimum. Two cells' levels are lined up by the mean electrostatic potential at their N atoms. There is no vibrational, surface or interface energy.", "known_errors": ["The checks against measurements give mean differences, for r²SCAN+rVV10 unless another method is named. Our marks were set beforehand. A value's is in brackets, and changes between compositions or stresses have to be within 50% of their size, with 80% going the right way.", "The lattice constant a, against AlScN and GaScN films: 0.8% off on 13 values (mark 1%); the changes are 31% off; 9 of 9 go the right way. This met our marks.", "The ratio c/a, against AlScN, AlBN, GaScN and ZnMgO films: 0.9% off on 20 values (mark 1.5%); the changes are 33% off; 12 of 12 go the right way. This met our marks.", "The HSE06 gap, against AlScN, AlBN, AlYN and ZnMgO films: 12% off on 13 values (mark 10%); the changes are 39% off; 7 of 8 go the right way. This missed our marks.", "The dopant's share past which rock salt is lower than wurtzite, against where it first appears in films: 33% off on 4 values (mark 25%). This missed our marks. It's 49% against 35 to 40% in AlScN, 37% against 58% in ZnMgO, and 19% against 30% in AlCrN.", "Other dopants weren't checked, nor the effects of vacancies or strain.", "VASP's r²SCAN+rVV10 differs by 1% on 7 energies (of 339 meV per formula unit on average).", "In undoped crystals, on 33 energies (of 350 meV per formula unit on average), the differences from the RPA are 3% for r²SCAN+rVV10, 5% for r²SCAN, 9% for PBEsol, 6% for LDA and 4% for HSE06.", "A doped cell's stress-free phases are searched twice, the second time harder. So a lower form may remain.", "Another quasi-random arrangement of the dopants changed 36 energies between phases by 5% on average, and 27 meV per formula unit at most."], "energy_over_the_wurtzite_phase_meV_per_formula_unit": {"layered hexagonal (held flat)": {"r²SCAN+rVV10": 359.1, "r²SCAN": 362.1, "PBEsol": 338.2, "LDA": 352.1, "HSE06": 373.3, "methods_agree_on_the_sign": "yes"}}, "lowest_of_these": {"r²SCAN+rVV10": "wurtzite", "r²SCAN": "wurtzite", "PBEsol": "wurtzite", "LDA": "wurtzite", "HSE06": "wurtzite"}, "changes": {"from": "GaN with Lu on 16.7% of the cation sites, as a (0001) film at 0% biaxial strain", "the layered hexagonal (held flat) phase's energy over the wurtzite phase's, in meV per formula unit": {"r²SCAN+rVV10": -96.2, "r²SCAN": -88.4, "PBEsol": -93.0, "LDA": -100.5, "HSE06": -89.1, "methods_agree_on_the_sign": "yes"}, "the wurtzite phase's gap, in eV": {"r²SCAN+rVV10": -0.32, "r²SCAN": -0.32, "PBEsol": -0.31, "LDA": -0.32, "HSE06": -0.32, "methods_agree_on_the_sign": "yes"}, "the wurtzite phase's last filled and first empty levels, in eV": {"HSE06": [0.18, -0.15]}}, "phases": {"wurtzite": {"search": "PET-MAD relaxed 17 starts, of which 17 kept this phase, and r²SCAN+rVV10 refined 1.", "r²SCAN+rVV10": {"a_A": 3.33, "c_A": 5.147, "c_over_a": 1.545, "mean_u": 0.3883, "least_and_most_buckling_of_a_column_A": [0.32, 0.64], "volume_per_cation_site_A3": 24.72, "by_element": {"Ga": {"coordination": 4.0, "bond_A": 1.973, "bader_charge_e": 1.64}, "Lu": {"coordination": 4.0, "bond_A": 2.177, "bader_charge_e": 1.97}, "N": {"coordination": 3.8, "bond_A": 1.993, "bader_charge_e": -1.69}}, "mean_stress_in_the_plane_GPa": 6.5}, "r²SCAN": {"a_A": 3.338, "c_A": 5.162}, "PBEsol": {"a_A": 3.334, "c_A": 5.155}, "LDA": {"a_A": 3.302, "c_A": 5.107}, "gap_eV": {"r²SCAN+rVV10": 2.1, "r²SCAN": 2.1, "PBEsol": 1.67, "LDA": 1.89, "HSE06": 2.94}}, "layered hexagonal (held flat)": {"r²SCAN+rVV10": {"a_A": 3.33, "c_A": 4.847, "c_over_a": 1.455, "mean_u": 0.5, "least_and_most_buckling_of_a_column_A": [0.0, 0.0], "volume_per_cation_site_A3": 23.28, "by_element": {"Ga": {"coordination": 3.2, "bond_A": 1.903, "bader_charge_e": 1.68}, "Lu": {"coordination": 4.4, "bond_A": 2.162, "bader_charge_e": 1.96}, "N": {"coordination": 3.1, "bond_A": 1.926, "bader_charge_e": -1.72}}, "mean_stress_in_the_plane_GPa": -8.8}, "r²SCAN": {"a_A": 3.338, "c_A": 4.89}, "PBEsol": {"a_A": 3.334, "c_A": 4.85}, "LDA": {"a_A": 3.302, "c_A": 4.796}, "gap_eV": {"r²SCAN+rVV10": 1.8, "r²SCAN": 1.77, "PBEsol": 1.35, "LDA": 1.6, "HSE06": 2.62}, "last_filled_and_first_empty_levels'_shifts_from_the_wurtzite_phase_eV": {"HSE06": [0.55, 0.24]}}}, "r²SCAN+rVV10_structure_of_the_wurtzite_phase": {"cell_A": [[9.991, 0.0, 0.0], [0.0, 11.537, 0.0], [0.0, 0.0, 10.294]], "fractional_positions": {"Ga": "0.0022 0.0007 0.0008; 0.1638 0.2473 0.9994; 0.9985 0.1628 0.2511; 0.1606 0.4090 0.2496; 0.9939 0.0002 0.5016; 0.1586 0.2498 0.5017; 0.9979 0.1670 0.7505; 0.1629 0.4118 0.7522; 0.0074 0.5036 0.9985; 0.1581 0.7554 0.0017; 0.0032 0.6730 0.2523; 0.1569 0.9220 0.2497; 0.9947 0.4986 0.5052; 0.1568 0.7554 0.5018; 0.9969 0.6678 0.7495; 0.1598 0.9214 0.7528; 0.3284 0.9996 0.0045; 0.4992 0.2510 0.0039; 0.3298 0.1726 0.2480; 0.5049 0.4035 0.2542; 0.5052 0.2438 0.4987; 0.3304 0.1604 0.7530; 0.3308 0.4906 0.0122; 0.4981 0.7531 0.9992; 0.5054 0.9245 0.2527; 0.5085 0.7533 0.5052; 0.4980 0.9187 0.7494; 0.8345 0.2499 0.9982; 0.6697 0.1608 0.2538; 0.6741 0.9979 0.5047; 0.8339 0.2500 0.5040; 0.6691 0.1662 0.7478; 0.8392 0.4190 0.7554; 0.6627 0.4985 0.9990; 0.8435 0.7503 0.9999; 0.8380 0.9197 0.2532; 0.6766 0.5005 0.5076; 0.8348 0.7497 0.5039; 0.6755 0.6720 0.7537; 0.8411 0.9147 0.7493", "Lu": "0.3316 0.0020 0.4878; 0.5030 0.4087 0.7427; 0.3281 0.6723 0.2342; 0.3285 0.4954 0.4803; 0.3286 0.6699 0.7511; 0.6681 0.0005 0.9888; 0.8392 0.4137 0.2419; 0.6691 0.6712 0.2438", "N": "0.9981 0.0038 0.1906; 0.1604 0.2466 0.1892; 0.9962 0.1639 0.4428; 0.1410 0.4069 0.4375; 0.9981 0.0044 0.6917; 0.1642 0.2463 0.6937; 0.9987 0.1657 0.9405; 0.1668 0.4127 0.9441; 0.0189 0.5127 0.1861; 0.1500 0.7656 0.1882; 0.9977 0.6638 0.4437; 0.1464 0.9138 0.4377; 0.0019 0.5003 0.6966; 0.1482 0.7613 0.6913; 0.0027 0.6654 0.9388; 0.1653 0.9194 0.9439; 0.3307 0.0042 0.2013; 0.5028 0.2415 0.1940; 0.3301 0.1866 0.4364; 0.5217 0.4076 0.4491; 0.3281 0.9969 0.6984; 0.4984 0.2266 0.6865; 0.3323 0.1660 0.9454; 0.4949 0.4159 0.9526; 0.3341 0.4791 0.2091; 0.5008 0.7711 0.1849; 0.3323 0.6848 0.4525; 0.5186 0.9133 0.4425; 0.3193 0.4922 0.6894; 0.5158 0.7568 0.6949; 0.3286 0.6615 0.9699; 0.4822 0.9119 0.9379; 0.6710 0.9999 0.1991; 0.8334 0.2330 0.1873; 0.6715 0.1624 0.4451; 0.8340 0.4152 0.4526; 0.6718 0.9988 0.7011; 0.8337 0.2524 0.6948; 0.6658 0.1841 0.9361; 0.8374 0.4191 0.9502; 0.6527 0.4919 0.1863; 0.8497 0.7599 0.1884; 0.6699 0.6647 0.4539; 0.8343 0.9145 0.4450; 0.6836 0.5089 0.6983; 0.8368 0.7520 0.6935; 0.6689 0.6687 0.9487; 0.8513 0.9093 0.9373"}}, "run_times": ["one phase's search with PET-MAD, and its r²SCAN+rVV10 relaxations in our DFT code (96 atoms): 163 s on 4 vCPUs (AMD EPYC).", "one phase's search with PET-MAD, and its r²SCAN+rVV10 relaxations in our DFT code (96 atoms): 118 s on 8 vCPUs (AMD EPYC).", "one phase's r²SCAN+rVV10 relaxations in our DFT code as a clamped film, with starts and steps from PET-MAD (96 atoms): 204 s on 8 vCPUs (Intel Xeon).", "one route's r²SCAN+rVV10 relaxations and elastic bands in our DFT code, with starts and steps from PET-MAD (96 atoms): 1,575 s on 8 vCPUs (Intel Xeon).", "r²SCAN+rVV10 single points in our DFT code, with a search for lower electronic states and Bader charges (96 atoms): 462 s on 8 vCPUs (AMD EPYC 9755).", "the phases, bands and saddle relaxed again in r²SCAN, in our DFT code, with steps from PET-MAD (96 atoms): 1,964 s on 8 vCPUs (Intel Xeon).", "r²SCAN single points in our DFT code, with a search for lower electronic states (96 atoms): 178 s on 8 vCPUs (Intel Xeon).", "the phases, bands and saddle relaxed again in PBEsol, in our DFT code, with steps from PET-MAD (96 atoms): 736 s on 8 vCPUs (Intel Xeon).", "PBEsol single points in our DFT code, with a search for lower electronic states (96 atoms): 125 s on 8 vCPUs (Intel Xeon).", "the phases, bands and saddle relaxed again in LDA, in our DFT code, with steps from PET-MAD (96 atoms): 1,184 s on 8 vCPUs (Intel Xeon).", "LDA single points in our DFT code, with a search for lower electronic states (96 atoms): 218 s on 8 vCPUs (Intel Xeon).", "HSE06 single points in our DFT code, with a search for lower electronic states (96 atoms): 34 s on one H100."]}